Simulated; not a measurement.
{"formula": "InBi", "space_group": "Fm-3m", "property": "band gap", "method": {"name": "HSE06, without phonons or spin–orbit coupling", "program": "dft", "known_error": "In our tests HSE06 closed several narrow gaps, of up to 0.3 eV, and an optical one of 0.75 eV. A zero can also be false where the real crystal has a lower symmetry."}, "caution": "The crystal's structure or ground state is in some doubt; see the notes after the results.", "structure": {"cell": {"a": 6.219}, "sites": [["In", "4a", 0, 0, 0], ["Bi", "4b", 0.5, 0.5, 0.5]], "relaxed_in": "r²SCAN+rVV10", "starting_structure": "a calculated one from the Alexandria database"}, "values": {"band_gap_eV": 0.0, "band_gap_with_spin_orbit_eV": null}, "ground_state": {"method": "r²SCAN+rVV10", "program": "dft", "energy_above_hull_meV_per_atom": 60, "band_gap_eV": 0.0, "band_gap_with_spin_orbit_eV": 0.0, "magnetic_order": "none"}, "notes_on_the_results": {"notes": ["HSE06 with spin–orbit coupling wasn't run, since so plain a metal would have no gap with it either.", "The remaining notes are on the crystal's structure and ground state.", "The crystal lies 60 meV per atom above another structure of this formula, one from the Materials Project in space group F-43m.", "Another structure of this formula, a measured one (COD 9008957) in space group P4/nmm, lies 47 meV per atom below the crystal.", "Spin–orbit coupling takes the ground state's density of states at the Fermi level from 0.61 to 0.46 per eV per atom."]}, "run_times": {"this_property": ["HSE06 single point with band energies (2 atoms, 6×6×6 k-mesh, bands at 2 k-points): 5 s on 16 vCPUs (Intel Xeon)."]}}